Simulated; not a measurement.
{"formula": "Ba2MnTe3", "space_group": "Pnma", "property": "vacancy", "of": {"defect": "Ba vacancy", "site": ["Ba", "4c", 0.2481, 0.25, 0.9583], "charge": 0}, "method": {"name": "r²SCAN+rVV10 supercell, relaxed in a fixed cell", "program": "dft", "known_error": "In 25 pure metals the vacancy's energy was 0.3 eV from the measured one on average and up to 1.1 eV off, and five vacancies other than O's in compounds with a gap were 0.2 to 1.1 eV too low; no alloy or metallic compound was checked, and of magnetic compounds only two oxides, whose O vacancies were 0.3 and 0.9 eV too high."}, "notes": ["It is in an antiferromagnetic supercell of 96 atoms that repeats every 13.6 Å.", "In the compound the chemical potential of Ba is at most its element's, and wherever it is lower, the vacancy costs less by as much.", "Only the neutral defect was calculated, though in a crystal with a gap a charged one may cost less.", "An element's sites are numbered in the order in which the structure lists them.", "The values leave out spin–orbit coupling.", "The remaining notes are on the crystal's structure and ground state.", "Without a U, the gap in r²SCAN+rVV10 of a compound with moments on an open d shell can be several times too narrow.", "With spin–orbit coupling a gap in r²SCAN+rVV10 is usually too narrow, so it needn't be nearer the real one than the gap without.", "r²SCAN+rVV10 can choose the wrong magnetic order, or give one to a crystal that really has none."], "caution": "The crystal's structure or ground state is in some doubt; see the notes after the results.", "structure": {"cell": {"a": 9.706, "b": 4.737, "c": 18.956}, "sites": [["Ba", "4c", 0.0805, 0.25, 0.2121], ["Ba", "4c", 0.2481, 0.25, 0.9583], ["Mn", "4c", 0.1309, 0.25, 0.6354], ["Te", "4c", -0.0001, 0.25, 0.3993], ["Te", "4c", 0.186, 0.25, 0.7757], ["Te", "4c", 0.3802, 0.25, 0.5714]], "relaxed_in": "r²SCAN+rVV10", "starting_structure": "a measured one from the Crystallography Open Database"}, "values": {"formation_energy_with_its_atom_put_in_its_element_eV": 6.06, "the_same_with_no_atom_moved_eV": 6.24, "element_as": "bcc Ba (space group Im-3m)", "change_of_net_moment_muB": null}, "ground_state": {"method": "r²SCAN+rVV10", "program": "dft", "energy_above_hull_meV_per_atom": 0, "magnetic_order": "antiferromagnetic"}, "notes_on_the_results": {"notes": ["Of the sites that DFT relaxed, the cheapest is Ba2.", "Relaxing moves the nearest atoms: 7 Te by between 0.08 Å inwards and 0.08 Å outwards.", "It has a net moment of 0.88 μB. This cell's electrons don't divide between the spins in whole numbers, as a lone defect's would, so its moment is unsure. The crystal's gap in r²SCAN+rVV10 is 1.54 eV, and the vacancy leaves 2.0 empty states about 0.1 eV above the valence band.", "A learned potential (PET-OMat) gave DFT its first guesses, and found no other low minimum by pushing the atoms around this vacancy. Eight further starting structures for DFT had a new bond between two of the vacancy's anions. Those gave no clearly lower form. Also relaxed: Ba2 from a starting structure with bonded anions, 0.30 eV higher (its largest move is Te's 1.47 Å and its shortest new contact is Te–Te at 2.87 Å); Ba1, 0.35 eV higher (its largest move is Mn's 0.09 Å). A hybrid might put the form with bonded anions lowest, since a functional without exact exchange favours holes that are spread out. HSE with 34.5% exact exchange and spin–orbit coupling puts the Te–Te pair of CdTe's Cd vacancy 0.52 eV under the tetrahedral form (Kavanagh et al., arXiv:2103.00984).", "The remaining notes are on the crystal's structure and ground state.", "The ground state's band edges weren't searched for again with spin–orbit coupling, so its gap with that may be too wide."]}, "run_times": {"this_property": ["The learned potential PET-OMat, relaxations of a supercell with a vacancy (95 atoms, 2 defect positions): 56 s on 16 vCPUs (AMD EPYC).", "r²SCAN+rVV10 relaxation in a fixed cell, 11 runs (2 k-points, spin-polarised): from 1.7 min (95 atoms, 4 steps) to 5.5 min (95 atoms, 10 steps) on 16 vCPUs (AMD EPYC), summing to 34 min.", "r²SCAN+rVV10 single point, 14 runs (spin-polarised): from 27 s (48 atoms, 4 k-points) to 99 s (95 atoms, 4 k-points) on 16 vCPUs (AMD EPYC), summing to 16 min.", "Together these used 14 vCPU-hours.", "Its runs, timed or not, include those on the perfect crystal, but not any shared ones behind its element's energy."]}}